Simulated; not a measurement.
{"formula": "Sc6CoSb2", "space_group": "P-62m", "property": "relaxed structure and formation energy", "method": {"name": "r²SCAN", "program": "dft", "known_error": "On magnetic metals in our tests, it missed measured formation enthalpies by 0.08 eV per atom and volumes by 2% on average. Its competing phases and elements may have used one too. Put on one zero, their energies agreed within 0.13 meV per atom in nine of ten, but about one magnetic run in fifty ended in another state."}, "notes": ["A learned potential took the relaxation's first steps, and DFT finished it. No distortion of lower symmetry was looked for, except any that an order of spins or orbitals brings, so the crystal may be unstable against one.", "The values with spin–orbit coupling rest on a further run, with no atom moved and the spins started along c. All the others leave it out.", "The hull is built from a list of measured and predicted phases of these elements, in the same method. Most of those were relaxed by a learned potential and then loosely by DFT, which in a few left the potential's cell as it was.", "In our tests the cohesive energies of 22 transition metals missed by 0.4 eV per atom on average, and a compound carries its elements' errors in proportion.", "The states at the Fermi level are averaged over about 0.1 eV.", "A label such as Sc1 counts that element's sites, in the structure's order.", "The formation energy is relative to hcp Sc (ferromagnetic in r²SCAN, unlike the real metal; the moments lower that metal by about 40 meV per Sc atom), ferromagnetic fcc Co (lower in r²SCAN than its usual form) and rhombohedral Sb.", "Our list of phases has no other structure of this formula, so none was compared.", "r²SCAN puts the magnetic metals Cr, Fe and Co too low in energy beside many of their compounds, so one that has been made can seem unstable, most of all where that element is among its competing phases. In our tests, the formation energies of CoSb, Co₂P, Zr₂Co, HfCo₂, FeGe, FeSi and Cr₃Si lay about 0.1 to 0.2 eV per atom above measured ones, but those of Pt's alloys with Cr or Fe (CrPt₃, FePt, FePt₃ and Fe₃Pt) lay about as far below.", "r²SCAN can give a metal moments that are too large, or that the real one lacks, and can choose the wrong order."], "structure": {"cell": {"a": 7.665, "c": 3.878}, "sites": [["Sc", "3f", 0.3935, 0, 0], ["Sc", "3g", 0.765, 0, 0.5], ["Co", "1a", 0, 0, 0], ["Sb", "2d", "1/3", "2/3", 0.5]], "relaxed_in": "r²SCAN", "before_relaxation": {"source": "a calculated one, made by putting other elements into a structure from the Materials Project or the Crystallography Open Database and relaxing it with the learned potential PET-OMat", "space_group": "P-62m", "cell": {"a": 7.697, "c": 3.85}, "sites": [["Sc", "3f", 0.3917, 0, 0], ["Sc", "3g", 0.7655, 0, 0.5], ["Co", "1a", 0, 0, 0], ["Sb", "2d", "1/3", "2/3", 0.5]]}}, "values": {"formation_energy_eV_per_atom": -0.656, "energy_above_hull_meV_per_atom": 11, "cohesive_energy_eV_per_atom": 4.43, "band_gap_eV": 0.0, "states_at_fermi_level_per_eV_per_atom": 0.6, "unenhanced_sommerfeld_coefficient_mJ_per_K2_per_mol_of_atoms": 1.41, "density_g_per_cm3": 4.82, "volume_Å3_per_atom": 21.92, "magnetic_order": "ferromagnetic", "kind_of_order_is_decided_in_this_method": true, "net_moment_μB_per_formula_unit": 3.32, "formation_energy_with_spin_orbit_eV_per_atom": -0.655, "band_gap_with_spin_orbit_eV": 0.0, "states_at_fermi_level_with_spin_orbit_per_eV_per_atom": 0.6, "dimensions_of_bonding": 3, "is_polar": false, "nearest_neighbours_Å": {"Sc–Co": 2.65, "Sc–Sb": 3.0}, "neighbours": {"Sc1": "1 Co at 3.02 Å, 4 Sb at 3.05 Å and 6 Sc (4 at 3.27 and 2 at 3.44 Å)", "Sc2": "2 Co at 2.65 Å (94° apart), 2 Sb at 3.00 Å and 8 Sc (2 at 3.12, 4 at 3.27 and 2 at 3.44 Å)", "Co": "9 Sc (6 at 2.65 and 3 at 3.02 Å) [tricapped trigonal prism]", "Sb": "9 Sc (3 at 3.00 and 6 at 3.05 Å)"}, "shortest_distances_of_other_pairs_Å": {"Co–Co": 3.88, "Sb–Sb": 3.88}, "lowest_mixture_of_other_formulas": [{"formula": "Sc2Sb", "space_group": "P4/nmm", "share_of_atoms": 0.6, "formation_energy_eV_per_atom": -0.899, "structure_is_from": "the Materials Project"}, {"formula": "Sc12Co5Sb", "space_group": "Immm", "share_of_atoms": 0.4, "formation_energy_eV_per_atom": -0.318, "structure_is_from": "Alexandria"}], "energy_above_that_mixture_meV_per_atom": 11}, "notes_on_the_results": {"notes": ["The relaxed crystal is itself among the listed phases, one built by analogy with a form of Sc₆FeSb₂."]}, "run_times": {"relaxation_and_ground_state": ["The learned potential PET-OMat, first guess at the structure, which DFT may not use (9 atoms): 8 s on 4 vCPUs (AMD EPYC).", "r²SCAN single point, 6 runs (9 atoms): from 17 s (250 k-points, light settings) to 2.6 min (637 k-points, spin-polarised) on 4 vCPUs, summing to 5.7 min.", "r²SCAN single point, 3 runs (spin-polarised): from 29 s (18 atoms, 180 k-points, light settings) to 95 s (18 atoms, 240 k-points) on 16 vCPUs (AMD EPYC), summing to 3.6 min.", "r²SCAN relaxation (9 atoms, 250 k-points, spin-polarised, 5 steps): 2.4 min on 4 vCPUs (Intel Xeon Platinum 8259CL).", "r²SCAN relaxation (18 atoms, 120 k-points, spin-polarised, 5 steps): 67 s on 16 vCPUs (AMD EPYC).", "r²SCAN single point, 2 runs (18 atoms, spin-polarised, light settings): 19 s (5×5×5 k-mesh) and 34 s (180 k-points) on 16 vCPUs.", "r²SCAN single point with band energies (9 atoms, 637 k-points, bands at 128 k-points, spin-polarised): 2.1 min on 4 vCPUs (Intel Xeon Platinum 8375C).", "r²SCAN single point with density of states (9 atoms, 128 k-points, 1,024-point k-mesh for the density of states, spin-polarised): 30 s on 4 vCPUs (Intel Xeon 6975P-C).", "r²SCAN+SOC single point with density of states (9 atoms, 128 k-points, 1,024-point k-mesh for the density of states): 7.1 min on 4 vCPUs (AMD EPYC 9R45).", "Together these used 2.7 vCPU-hours."]}}